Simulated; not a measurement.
{"formula": "Zn2MoO4(TeO3)", "space_group": "P2_1", "property": "point defect", "of": {"defect": "Al on Zn's site", "site": ["Zn", "2a", 0.0233, 0, 0.2616]}, "method": {"name": "r²SCAN supercell at one k-point, searched from several starting structures in PBEsol, relaxed in VASP, given its energies by single points in our DFT code, corrected for its size, and set against HSE06's band edges", "program": "VASP 6.6.1 for the supercells' structures, with our DFT code for their energies, our DFT code for the band edges and the permittivity, and pydefect 0.10.1 for the correction", "known_error": "Twenty donors' levels were 0.15 eV from measured ones on average, but the seven deeper than 0.1 eV were 0.4 off and the worst 1.4; formation energies were 0.5 eV off for Schottky and Frenkel pairs, nearly all in halides, and a like calculation of neutral oxygen vacancies was 0.8 eV off. All those tests but the oxygen vacancies' had VASP's energies for the supercells, and not our DFT code's. The cells weren't relaxed again in our DFT code, which would usually change the energies only slightly. A capture's relaxation and emission peak are more sensitive to that."}, "notes": ["Only the nearest neighbours are listed, so longer bonds may be left out. In such a compound of Mo, HSE06's gap may be too wide as well as too narrow, and the levels' depths err with it. The edges' error also passes into the formation energies of charged states, and of those with a shallow or localised carrier.", "The remaining notes are on the crystal's structure and ground state.", "In a wide-gap oxide of Ti, V, Nb, Ta, Mo or W, the gap in r²SCAN is typically 0 to 15% below the measured edge of absorption, by our tests."], "caution": "Some of these results are doubtful; see the notes after them.", "values": {"host_band_gap_eV": 4.8, "stable_charges": [1, 0, -1], "transition_levels": [{"charges": "+1/0", "above_valence_band_eV": 3.62, "below_conduction_band_eV": 1.18, "kind": "electron localised at the defect"}, {"charges": "0/-1", "above_valence_band_eV": null, "below_conduction_band_eV": null}], "formation_energy_with_fermi_level_at_valence_band_top_eV": {"+1": -2.21, "0": 1.41, "-1": 5.91}, "formation_energy_with_fermi_level_in_mid_gap_eV": 0.19, "growth_for_these_energies": {"favours_the_defect": "most", "chemical_potentials_from_elements_at_0_K_eV": {"Al": -5.97, "Zn": -1.91}, "in_equilibrium_with": ["elemental Te", "solid ZnMoO₄ from the Materials Project", "solid ZnAl₂O₄ from the Materials Project", "solid Al₂MoO₄(TeO₃)₂ (structure by analogy)"]}, "unpaired_electrons": {"+1": 0, "0": 1, "-1": 0}, "capture_of_a_carrier": {"charge_before": 0, "captures": "hole", "zero_phonon_line_eV": 3.62, "relaxation_energy_eV": 1.02, "mean_phonon_energy_meV": 78, "huang_rhys_factor": 13.1, "classical_barrier_to_nonradiative_capture_eV": 1.66, "emission_peak_if_radiative_eV": 2.6, "emission_width_at_300_K_eV": 0.7}}, "structure": {"cell": {"a": 5.163, "b": 8.43, "c": 7.267, "beta": 99.53}, "sites": [["Zn", "2a", 0.0233, 0, 0.2616], ["Zn", "2a", 0.4476, 0.176, 0.9859], ["Mo", "2a", 0.4227, 0.67, 0.4832], ["Te", "2a", 0.0141, 0.8886, 0.8574], ["O", "2a", 0.1882, 0.346, 0.954], ["O", "2a", 0.2057, 0.6972, 0.8689], ["O", "2a", 0.2212, 0.5204, 0.5522], ["O", "2a", 0.2454, 0.8484, 0.4473], ["O", "2a", 0.2522, 0.9891, 0.0487], ["O", "2a", 0.2872, 0.1935, 0.3453], ["O", "2a", 0.4966, 0.1096, 0.7337]], "relaxed_in": "r²SCAN", "starting_structure": "a measured one from the Crystallography Open Database"}, "ground_state": {"method": "r²SCAN", "program": "our DFT code", "energy_above_hull_meV_per_atom": 0, "magnetic_order": "none"}, "notes_on_the_results": {"notes": ["Charges from +1 to −3 were calculated, in a supercell of 66 atoms whose images lie 9.6 Å apart. There, at one mean-value k-point, away from Γ, VASP relaxed 20 defect structures with PBEsol, and then, with r²SCAN, the best at each charge that the defect held. A relaxation stops, often at its first step in the second functional, once it is predicted to gain under 4 meV more in the first or 8 meV in the second, and that gain is counted. One that runs out of steps may have up to 50 meV left. The size correction (after Kumagai and Oba) uses a static permittivity of 9.0 to 11.9 by axis. Of two sites it is on the one that is lowest at a charge of +1, by 0.09 eV in PBEsol. Its other charges were started only there, and on another site its levels may differ.", "Aligned by the mean electrostatic potential, HSE06's valence-band top lies 0.64 eV below r²SCAN's, and its conduction-band bottom 0.35 eV above r²SCAN's, whose gap is 3.81 eV with the supercell's settings. These values leave out spin–orbit coupling, which hardly changes the ground state's gap. Unless it is said below, a deep level stays put while those edges move, so its depth changes by that edge's shift.", "The formation energies and levels are from single points in our DFT code with r²SCAN, at the same k-point, on the structures that VASP relaxed: the perfect cell's and the defect's at charges of +1, 0 and −1, and also as the trapped electron distorts it. The elements' energies are our DFT code's too, as the chemical potentials are. The structures, the spins, the orbitals that decide which states count and the relaxation that follows a capture are VASP's. So are r²SCAN's own gap and band edges above, and the energy by which the perfect crystal traps a carrier, which therefore compares only roughly with the energies here.", "At the level (+1/0) the electron is localised on a single Mo (one with 4 O neighbours). Its energy is taken from the orbital that it fills, in the distorted cell with that orbital empty, since r²SCAN would spread it out, and moves with the conduction-band bottom from r²SCAN to HSE06. The level (0/−1) isn't settled, since if the localised electron comes out too deep, it comes out too near the conduction band. The crossing (+1/−1) doesn't depend on that, and lies 4.06 eV above the valence-band top.", "At a charge of +1, it has 6 O at 1.87 to 2.02 Å, where Zn had 6 O at 2.01 to 2.18 Å. At a charge of −1, it has 6 O at 1.76 to 2.17 Å, where Zn had 6 O at 2.01 to 2.18 Å, and lies 0.3 Å off the site, and one O atom has moved 1.5 Å off its site. At a charge of 0 the defect has the localised electron. 68% of its orbital is on one Mo, with 22% in all on three O nearby. The Mo's 4 bonds to O, of 1.74 to 1.79 Å, lengthen by between 0.04 and 0.09 Å.", "At a charge of 0 the defect can capture a hole from the valence-band top, which frees 3.62 eV. The atoms then move, by 2.5 amu^½ Å in mass-weighted distance, and give 1.02 eV to phonons, so the emission peaks at 2.60 eV. Of that relaxation, 0.31 eV is the correction for the cell's size, mostly for the ions' polarisation beyond it. The motion and its forces are only those within the cell. By the forces that set off that motion, the phonons' mean energy is 78 meV, and so the Huang–Rhys factor is 13. That makes the band 0.66 eV wide at half its height in the cold, and 0.70 eV at 300 K. The two states' parabolas cross 1.7 eV up, which is the classical barrier to capture without light. Any error in HSE06's gap passes into these energies. Stiff modes rule the phonons' mean energy, so the Huang–Rhys factor is a lower bound. The hole is taken from its band's edge, though by this method it first traps itself in this crystal, by 0.62 eV, which would lower the zero-phonon line by as much. In our tests in GaN, this method's emission peaks were 0.15 to 0.9 eV too low.", "By this method an electron also traps itself in the perfect crystal, by 0.65 eV, so no more than the rest of its depth binds it to the defect.", "These numbers aren't settled, and are only for information. Counted from the valence-band top, the runs put the level (0/−1) at 4.50 eV.", "O₂ is taken as no richer than at 1000 K and 1 bar, and all else is at 0 K. With the Fermi level less than 2.21 eV above the valence-band top its energy is below zero, so it would form until it had pushed the Fermi level back."]}, "run_times": {"this_property": ["Our DFT code, r²SCAN single point (22 atoms, 36 k-points): 15 s on 4 vCPUs (AMD EPYC).", "Our DFT code, HSE06 single point with band energies (22 atoms, 20 k-points, bands at 1 k-point): 78 s on 16 vCPUs (AMD EPYC).", "Our DFT code, r²SCAN single point with band energies (22 atoms, 72 k-points, bands at 4 k-points): 12 s on 16 vCPUs (AMD EPYC).", "Our DFT code, r²SCAN DFPT Γ-point phonons, permittivity and Born charges with their ground state (22 atoms, 36 k-points, further k-points of its own for the field's response): 92 s on 16 vCPUs (AMD EPYC).", "pydefect, finite-size charge corrections, 27 runs: 2 to 4 s each on 4 vCPUs, summing to 65 s.", "Our DFT code, r²SCAN single point, 5 runs (66 atoms, 1 k-point): from 47 s (charged cell) to 92 s (spin-polarised) on 4 vCPUs (Intel Xeon), summing to 5.1 min.", "Our DFT code, r²SCAN single point with band energies (22 atoms, 72 k-points, bands at 13 k-points): 92 s on 4 vCPUs (Intel Xeon).", "Its runs, timed or not, include those on the perfect crystal, and any on an element, but not those behind its hull of competing phases."]}}